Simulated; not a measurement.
{"formula": "Ag2SnTeS2", "space_group": "Imm2", "property": "Seebeck coefficient against doping and temperature", "of": {"carriers": "holes"}, "method": {"name": "Boltzmann equation at a constant relaxation time, on HSE06's bands with spin–orbit coupling, as our own script fitted them to its levels and r²SCAN's", "program": "The DFT code and BoltzTraP2 26.3.1", "known_error": "In our tests on 16 doped crystals with gaps under 1 eV in r²SCAN, it missed 66 measured coefficients by 20 μV/K in the median, and nine in ten by under 70."}, "notes": ["BoltzTraP2 interpolated the bands from 262 k-points that symmetry leaves distinct, and misses further points near the edges by about 2 meV.", "Each mass is that of one parabolic band with as many holes and the same conductivity or Seebeck coefficient.", "While one sign of carrier conducts, the coefficient depends on how the relaxation time changes with energy, and not on its length. The second set of values has scattering in proportion to the density of states, which in doped crystals missed measurements by more, nearly always falling short, and sometimes had the wrong sign.", "Doping only moves the Fermi level in the static crystal's bands, which is crude at 10²¹ per cm³. Phonon drag and polarons are left out, and whether the crystal can be so doped or so heated isn't calculated.", "The remaining notes are on the crystal's structure and ground state.", "r²SCAN+rVV10 puts Cu's and Ag's filled d levels too high, so such a compound's gap is typically 0.6 to 1.1 eV too narrow, and can close."], "caution": "Some of these results are doubtful; see the notes after them.", "structure": {"cell": {"a": 4.295, "b": 12.346, "c": 6.053}, "sites": [["Ag", "4d", 0, 0.3155, 0], ["Sn", "2a", 0, 0, 0.0825], ["Te", "2b", 0, 0.5, 0.284], ["S", "4d", 0, 0.1661, 0.286]], "relaxed_in": "r²SCAN+rVV10", "starting_structure": "a calculated one, made by putting other elements into a structure from the Materials Project or the Crystallography Open Database and relaxing it with the learned potential PET-OMat"}, "values": {"net_doping_per_cm3": [1e+18, 1e+19, 1e+20, 1e+21], "seebeck_coefficient_microvolt_per_K": {"300 K": [456, 265, 115, 40], "600 K": [578, 382, 203, 82], "900 K": [612, 455, 267, 120]}, "seebeck_coefficient_with_scattering_by_density_of_states_microvolt_per_K": {"300 K": [378, 188, 49, 9], "600 K": [488, 293, 120, 19], "900 K": [164, 355, 175, 39]}, "seebeck_coefficient_by_axis_microvolt_per_K": {"a": {"300 K": [449, 258, 108, 34], "600 K": [567, 371, 192, 71], "900 K": [609, 442, 253, 108]}, "b": {"300 K": [451, 261, 110, 93], "600 K": [613, 419, 254, 172], "900 K": [591, 556, 374, 221]}, "c": {"300 K": [478, 287, 132, 41], "600 K": [599, 402, 219, 78], "900 K": [622, 466, 275, 112]}}, "conductivity_over_relaxation_time_1e18_per_ohm_m_s": {"300 K": [0.061, 0.59, 4.8, 31], "600 K": [0.046, 0.45, 4.1, 30], "900 K": [0.039, 0.37, 3.5, 27]}, "conductivity_over_relaxation_time_by_axis_1e18_per_ohm_m_s": {"a": {"300 K": [0.13, 1.3, 9.7, 55], "600 K": [0.092, 0.91, 8.0, 51], "900 K": [0.073, 0.71, 6.6, 46]}, "b": {"300 K": [0.0065, 0.062, 0.49, 5.7], "600 K": [0.0051, 0.051, 0.48, 6.9], "900 K": [0.0065, 0.058, 0.59, 8.0]}, "c": {"300 K": [0.044, 0.44, 4.2, 34], "600 K": [0.04, 0.4, 3.9, 32], "900 K": [0.037, 0.35, 3.5, 28]}}, "undoped_seebeck_coefficient_microvolt_per_K": {"600 K": -434, "900 K": -306}, "undoped_seebeck_coefficient_with_scattering_by_density_of_states_microvolt_per_K": {"600 K": -782, "900 K": -521}, "undoped_seebeck_coefficient_by_axis_microvolt_per_K": {"a": {"600 K": -266, "900 K": -232}, "b": {"600 K": -787, "900 K": -512}, "c": {"600 K": -482, "900 K": -305}}, "undoped_conductivity_over_relaxation_time_1e18_per_ohm_m_s": {"600 K": 0.00039, "900 K": 0.015}, "undoped_conductivity_over_relaxation_time_by_axis_1e18_per_ohm_m_s": {"a": {"600 K": 0.00056, "900 K": 0.023}, "b": {"600 K": 0.00021, "900 K": 0.0082}, "c": {"600 K": 0.00039, "900 K": 0.015}}, "undoped_carriers_of_each_sign_per_cm3": {"600 K": 1900000000000000.0, "900 K": 8.7e+16}, "fermi_level_below_the_valence_band_top_eV": {"300 K": [-0.07, -0.01, 0.08, 0.29], "600 K": [-0.21, -0.09, 0.04, 0.27], "900 K": [-0.38, -0.21, -0.02, 0.24]}, "conductivity_mass_in_electron_masses": {"300 K": [0.46, 0.48, 0.59, 0.9], "600 K": [0.61, 0.62, 0.68, 0.95], "900 K": [0.75, 0.76, 0.79, 1.0]}, "seebeck_mass_in_electron_masses": {"300 K": [0.75, 0.77, 0.92, 1.3], "600 K": [0.96, 0.97, 1.1, 1.4], "900 K": [1.1, 1.2, 1.2, 1.5]}, "highest_power_factor_over_relaxation_time_1e10_W_per_m_K2_s": {"300 K": 6.4, "600 K": 20, "900 K": 40}, "doping_at_that_power_factor_per_cm3": {"300 K": 1e+20, "600 K": 5e+20, "900 K": 1e+21}, "seebeck_coefficient_at_that_power_factor_microvolt_per_K": {"300 K": 99, "600 K": 114, "900 K": 120}, "with_a_coefficient_of_at_least_100_microvolt_per_K": {"highest_power_factor_over_relaxation_time_1e10_W_per_m_K2_s": {"300 K": 6.4}, "doping_at_that_power_factor_per_cm3": {"300 K": 1e+20}, "seebeck_coefficient_at_that_power_factor_microvolt_per_K": {"300 K": 100}}, "gap_of_these_bands_eV": 0.94}, "ground_state": {"method": "r²SCAN+rVV10", "program": "dft", "energy_above_hull_meV_per_atom": 67, "magnetic_order": "none"}, "notes_on_the_results": {"notes": ["The bands are r²SCAN's, corrected by a fit to HSE06's own levels at 51 k-points. Near the edges the fit misses a point that is left out of it by about 4 meV, on average.", "The bands have a gap of 0.94 eV, against a gap of 0.38 eV in r²SCAN with spin–orbit coupling. HSE06 was made self-consistent on a thin k-mesh, which can widen a narrow gap by about 0.05 eV.", "Within 0.3 eV of their top, the valence bands have maxima at Γ (one valley) and at Γ (one valley, 0.16 eV lower).", "The undoped crystal's own electrons and holes change the coefficient by 10 μV/K or more up to 10¹⁸ per cm³ at 900 K, and the second set's often at heavier doping and lower temperature too. Those values hang on the gap, and on giving electrons and holes the same relaxation time.", "The undoped values hang on the gap, and the coefficient above all on the assumption that electrons and holes have the same relaxation time. At 600 and 900 K they hold only for a perfect crystal, since a real one's defects can outnumber so few carriers. At 300 K the gap is too wide for the sums to give them.", "The values without an axis are for grains of all orientations side by side. It can conduct under 5% as well along b as it does at best, so the coefficient there is of little use, and a few carriers of the other sign can set it.", "The highest power factor is sought among the dopings of 10¹⁷ to 10²¹ per cm³ that give the coefficient the carriers' own sign, and leave the Fermi level within 0.5 eV of the gap. At 900 K it is still rising at one of those limits. At 300 K its coefficient is under 100 μV/K in size, so the carriers' own conduction of heat would leave a poor thermoelectric."]}, "run_times": {"this_property": ["r²SCAN single point, 2 runs (6 atoms): 9 s (72 k-points) and 19 s (243 k-points) on 4 vCPUs.", "r²SCAN single point with band energies, 4 runs (6 atoms, 135 k-points): from 8 s (bands at 8 k-points) to 14 s (bands at 5 k-points) on 4 vCPUs, summing to 43 s.", "r²SCAN+SOC single point with band energies, 5 runs (6 atoms, 120 k-points): from 13 s (bands at 16 k-points) to 39 s (bands at 50 k-points) on 16 vCPUs, summing to 1.9 min.", "r²SCAN+SOC single point with band energies, 2 runs (6 atoms, 120 k-points): 23 s (bands at 4 k-points) and 28 s (bands at 11 k-points) on 4 vCPUs (AMD EPYC).", "Gaussian-process model of a hybrid's correction to the bands, 3 runs: 2 to 4 s each on 4 vCPUs (AMD EPYC), summing to 9 s.", "HSE06+SOC single point with band energies, 2 runs (6 atoms, 32 k-points, light settings): 2.2 min (bands at 18 k-points) and 2.4 min (bands at 22 k-points) on 16 vCPUs (AMD EPYC).", "BoltzTraP2, band interpolation and Boltzmann transport (6 atoms, 10 bands, 262 irreducible k-points): 15 s on 4 vCPUs (AMD EPYC).", "BoltzTraP2, band interpolation and search for valleys (6 atoms, 10 bands, 262 irreducible k-points): 13 s on 4 vCPUs (AMD EPYC).", "Together these used 1.9 vCPU-hours."]}}